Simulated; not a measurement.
{"formula": "BaSr5S6", "space_group": "C2/m", "property": "lattice thermal conductivity", "of": {"temperature_K": 300}, "method": {"name": "the phonons' Boltzmann equation with three-phonon, four-phonon and isotope scattering, and wave-like tunnelling between branches, on forces from r²SCAN+rVV10", "program": "The DFT code, phono3py 4.13 and FourPhonon 1.3, with our own scripts for the force constants", "known_error": "In our test of r²SCAN near 300 K on 44 crystals that are bonded in three dimensions, it lay typically 13% above single crystals' measured values and 50% above polycrystals', and one in ten was off by a factor of 2."}, "notes": ["Ba and Sr are ordered here on sites with like surroundings, over which a real sample may mix them at random. The conductivity is the ordered model's. Scattering by disorder is left out, so the disordered alloy's may be several times lower, above all where it mixes unlike masses.", "The conductivity is a mean over directions, for the perfect lattice as it is at 0 K, whether or not that survives to this temperature.", "The force constants were fitted to the forces in 118 randomly displaced supercells, with Born charges found by perturbation theory with r²SCAN.", "The strongest bonds set the cubic forces' share, which says little of a loosely held atom.", "The carriers' medians are weighted by the heat that each mode carries, and that of the free path needn't be the product of the other two. These medians follow whichever modes still carry the heat, so more scattering can raise them.", "Branches are counted from the lowest at each wavevector.", "The phonons' mesh has 810 wavevectors, and a listed mode's share of the heat is that of all its equivalent wavevectors together. The modes nearest Γ also stand for the longer waves that the mesh misses, so their shares, and those of the lowest frequencies, depend on the mesh.", "Tunnelling between branches is in the conductivity, and is left out of the shares of the heat and of the medians.", "This cell is nearly made up of copies of a smaller one, whose branches it folds together, so tunnelling's share isn't settled. In our test, on structures that a learned potential relaxed and with its forces, practically pure MgO, Si and AlN in cells of 16 to 64 atoms got 11 to 25% less conductivity than in their own cells, and up to 22% of it counted as tunnelling, against under 1%.", "An element's sites are numbered in the order in which the structure lists them.", "Wavevectors q are in the reciprocal axes of the conventional cell. After ≡ comes the shortest equivalent one.", "The remaining notes are on the crystal's structure and ground state.", "The gap in r²SCAN+rVV10 is typically 20 to 30% too narrow, by our tests."], "structure": {"cell": {"a": 7.451, "b": 12.905, "c": 7.448, "beta": 109.5}, "sites": [["Ba", "2a", 0, 0, 0], ["Sr", "2d", 0, 0.5, 0.5], ["Sr", "4g", 0, 0.3331, 0], ["Sr", "4h", 0, 0.1661, 0.5], ["S", "4i", 0.2568, 0, 0.7447], ["S", "8j", 0.2441, 0.329, 0.7456]], "relaxed_in": "r²SCAN+rVV10", "starting_structure": "a calculated one from the Alexandria database"}, "values": {"conductivity_W_per_m_K": 6.7, "conductivity_by_axis_W_per_m_K": {"a": 6.7, "b": 6.4, "c": 6.9}, "isotopically_pure_conductivity_W_per_m_K": 6.7, "conductivity_in_100_nm_grains_W_per_m_K": 3.6, "conductivity_by_axis_within_one_100_nm_grain_W_per_m_K": {"a": 3.7, "b": 3.4, "c": 3.8}, "frequency_below_which_heat_is_carried_in_100_nm_grains_cm-1": {"50%": 70, "90%": 142}, "percent_of_heat_by_the_lowest_three_branches_in_100_nm_grains": 58, "lattice_thermal_diffusivity_mm2_per_s": 4.8, "isochoric_heat_capacity_MJ_per_m3_K": 1.4, "heat_carriers": {"median_free_path_nm": 67, "median_speed_km_per_s": 2.5, "median_lifetime_ps": 25, "percent_of_heat_capacity_that_carries_half_the_heat": 1.0}, "frequency_below_which_heat_is_carried_cm-1": {"50%": 48, "90%": 128}, "percent_of_heat_by_frequency_cm-1": {"0 to 20": 14, "20 to 40": 29, "40 to 60": 19, "60 to 80": 13, "80 to 100": 6, "100 to 120": 6, "120 to 140": 6, "140 to 160": 4, "over 160": 2}, "percent_of_heat_by_branch": {"1": 38, "2": 16, "3": 21, "4": 1, "5": 1, "6": 1, "7 to 36": 21}, "modes_that_carry_the_most_heat": [{"branch": 3, "at": "q = (0, 0, 1/9)", "equivalent_wavevectors": 2, "frequency_cm-1": 25, "speed_km_per_s": 4.7, "lifetime_ps": 220, "percent_of_heat": 4.1}, {"branch": 3, "at": "q = (1/9, 0, 0)", "equivalent_wavevectors": 2, "frequency_cm-1": 25, "speed_km_per_s": 4.7, "lifetime_ps": 200, "percent_of_heat": 3.8}, {"branch": 1, "at": "q = (0, 1/5, 0)", "equivalent_wavevectors": 2, "frequency_cm-1": 13, "speed_km_per_s": 2.6, "lifetime_ps": 600, "percent_of_heat": 3.5}, {"branch": 1, "at": "q = (0, 1/5, 1/9)", "equivalent_wavevectors": 4, "frequency_cm-1": 19, "speed_km_per_s": 2.6, "lifetime_ps": 260, "percent_of_heat": 2.5}, {"branch": 1, "at": "q = (1/9, 1/5, 0)", "equivalent_wavevectors": 4, "frequency_cm-1": 19, "speed_km_per_s": 2.6, "lifetime_ps": 240, "percent_of_heat": 2.4}, {"branch": 1, "at": "q = (1/9, 0, −1/9)", "equivalent_wavevectors": 2, "frequency_cm-1": 16, "speed_km_per_s": 2.5, "lifetime_ps": 430, "percent_of_heat": 2.3}, {"branch": 2, "at": "q = (1/9, 0, −1/9)", "equivalent_wavevectors": 2, "frequency_cm-1": 16, "speed_km_per_s": 2.5, "lifetime_ps": 370, "percent_of_heat": 2.0}, {"branch": 1, "at": "q = (1/9, 1/5, 1/9)", "equivalent_wavevectors": 4, "frequency_cm-1": 26, "speed_km_per_s": 2.4, "lifetime_ps": 240, "percent_of_heat": 1.7}], "heat_capacity_weighted_anharmonic_linewidth_percent_of_frequency": 1.2, "cubic_forces_at_classical_thermal_displacements_percent_of_harmonic": 18, "four_phonon_percent_of_heat_carrying_phonons_scattering": 6, "tunnelling_percent_of_conductivity": null}, "ground_state": {"method": "r²SCAN+rVV10", "program": "dft", "energy_above_hull_meV_per_atom": 11, "magnetic_order": "none"}, "notes_on_the_results": {"notes": ["The conductivity would be 7% higher without four-phonon scattering, and unchanged in the relaxation-time approximation.", "Our own correction for the longest sound waves, which phono3py's mesh samples poorly, gives 12% of the conductivity.", "The grains' walls are taken to scatter every phonon. The conductivity in grains includes 0.21 W/(m K) of tunnelling, which was calculated again with the walls' scattering added to the modes' widths. The values by axis within one grain include tunnelling.", "Tunnelling isn't calculated again for the mean values without four-phonon scattering and with one isotope of each element, but is held at 0.21 W/(m K).", "By the fitted force constants, the lowest optical mode at Γ is 92 cm⁻¹, with 63% of its kinetic energy on Ba and 31% on Sr (22% on Sr2); and the lowest mode of the waves that double the cell, at the zone-boundary point q = (1, 0, 0) ≡ (0, 1, 0), is 61 cm⁻¹, with 47% of its kinetic energy on Ba, 37% on Sr (16% on Sr1 and 11% on Sr3) and 16% on S (12% on S1). A mode can be low because its atoms are heavy, so these shares needn't show which atom is held most loosely.", "A separate calculation of its harmonic spectrum, by frozen waves, found no imaginary mode at its own wavevectors."]}, "run_times": {"this_property": ["Drawing of randomly displaced supercells: 2 s on 4 vCPUs (AMD EPYC).", "r²SCAN+rVV10 single point, 122 runs: from 7 s (36 atoms, 6 k-points) to 29 s (60 atoms, 12 k-points) on 16 vCPUs, summing to 26 min.", "r²SCAN DFPT permittivity and Born charges with their ground state (12 atoms, 3×3×3 k-mesh, further k-points of its own for the field's response): 19 s on 16 vCPUs (AMD EPYC).", "phono3py and FourPhonon, phonon Boltzmann transport with three-phonon scattering and randomly sampled four-phonon processes, after a fit of force constants to given forces (12 atoms, 810 three-phonon q-points): 5.4 min on 16 vCPUs (AMD EPYC).", "Together these used 8.5 vCPU-hours."]}}